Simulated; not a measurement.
{"formula": "PdSe6Br2", "space_group": "P-1", "property": "phonon spectrum", "method": {"name": "harmonic phonons by finite displacements in r²SCAN+rVV10", "program": "The DFT code for the forces and phonopy 4.13 for the dynamical matrices, with our own scripts for the force constants, their interpolation and the sums", "known_error": "In our tests of r²SCAN on insulators without moments, the highest optical frequency at Γ, without any longitudinal shift, was typically 1.3% from the measured one (91 crystals) and the entropy at 298 K 1.2% (62), with nine in ten within about 6 and 4%, but one soft polar mode was 30% too low. Those tests had phonopy's usual interpolation, and not this one, which hasn't been tested against measurement. It's least sure for the softest sound waves, which it can make too stiff or too soft, and so for the displacements, above all in layers, chains or molecules."}, "notes": ["The force constants are from frozen waves at 8 distinct wavevectors, on a superlattice that is at least 8 Å across.", "The LO–TO splitting is from Born charges and ε∞ found by perturbation theory with r²SCAN.", "The sums over the modes are given whether or not the crystal survives to each temperature, and leave out anharmonicity and thermal expansion.", "An instability between the calculated wavevectors could be missed, as could a weak one to a uniform strain.", "The Debye temperature is that of a Debye spectrum with the same mean frequency, and can lie far from the usual one, which rests on the sound waves.", "Wavevectors q are in the reciprocal axes of the conventional cell."], "caution": "Some of these results are doubtful; see the notes after them.", "values": {"has_imaginary_modes": false, "highest_frequency_cm-1": 279, "optical_frequencies_at_gamma_cm-1": [51, 55, 57, 63, 67, 77, 82, 89, 94, 100, 101, 126, 128, 133, 176, 200, 210, 223, 227, 238, 240, 259, 274, 275], "frequencies_at_zone_boundary_cm-1": {"q = (1/2, 0, 0)": [22, 38, 46, 55, 60, 65, 69, 74, 78, 80, 82, 90, 92, 101, 122, 124, 136, 175, 198, 211, 224, 228, 240, 242, 260, 273, 277], "q = (0, 0, 1/2)": [22, 26, 39, 41, 60, 62, 69, 74, 79, 83, 89, 97, 99, 100, 106, 128, 143, 174, 203, 206, 214, 234, 239, 242, 262, 270, 275], "q = (0, 1/2, 1/2)": [25, 37, 47, 51, 52, 55, 64, 69, 69, 79, 89, 92, 92, 102, 125, 130, 137, 175, 202, 211, 227, 227, 239, 241, 259, 272, 278], "q = (0, 1/2, 0)": [27, 32, 38, 43, 59, 62, 67, 72, 77, 86, 87, 92, 101, 101, 108, 126, 143, 175, 202, 206, 215, 237, 237, 242, 261, 272, 274], "q = (1/2, 1/2, 1/2)": [30, 33, 38, 55, 57, 65, 65, 74, 74, 83, 87, 93, 95, 99, 116, 122, 141, 175, 196, 207, 225, 228, 242, 244, 259, 274, 275], "q = (1/2, 0, 1/2)": [34, 47, 48, 49, 50, 58, 65, 80, 80, 82, 88, 92, 98, 104, 105, 120, 134, 176, 204, 205, 215, 233, 241, 246, 262, 268, 279], "q = (1/2, 1/2, 0)": [37, 43, 47, 52, 52, 65, 69, 77, 79, 80, 89, 91, 97, 100, 108, 120, 133, 175, 202, 208, 213, 235, 242, 242, 262, 269, 278]}, "dispersion_cm-1": {"(ζ, 0, 0)": {"ζ = 0": [0, 0, 0, 51, 55, 60, 63, 67, 77, 82, 92, 95, 100, 101, 126, 130, 133, 176, 200, 210, 223, 227, 239, 240, 260, 274, 275], "ζ = 1/4*": [19, 30, 40, 51, 59, 62, 65, 68, 77, 81, 90, 92, 94, 102, 123, 128, 135, 174, 199, 211, 223, 227, 239, 241, 260, 274, 276], "ζ = 1/2": [22, 38, 46, 55, 60, 65, 69, 74, 78, 80, 82, 90, 92, 101, 122, 124, 136, 175, 198, 211, 224, 228, 240, 242, 260, 273, 277]}, "(0, ζ, 0)": {"ζ = 0": [0, 0, 0, 51, 55, 58, 63, 67, 80, 82, 91, 94, 101, 101, 126, 128, 134, 176, 200, 210, 223, 227, 239, 240, 259, 274, 275], "ζ = 1/4*": [16, 22, 40, 45, 53, 58, 66, 68, 78, 86, 88, 96, 99, 103, 112, 127, 140, 176, 201, 208, 219, 232, 239, 241, 260, 273, 275], "ζ = 1/2": [27, 32, 38, 43, 59, 62, 67, 72, 77, 86, 87, 92, 101, 101, 108, 126, 143, 175, 202, 206, 215, 237, 237, 242, 261, 272, 274]}, "(0, 0, ζ)": {"ζ = 0": [0, 0, 0, 51, 55, 57, 63, 67, 77, 82, 90, 98, 101, 101, 126, 129, 133, 176, 200, 210, 223, 227, 238, 240, 259, 274, 275], "ζ = 1/4*": [13, 22, 38, 44, 53, 61, 63, 69, 78, 82, 90, 98, 100, 101, 113, 129, 140, 175, 201, 208, 217, 232, 238, 241, 260, 272, 276], "ζ = 1/2": [22, 26, 39, 41, 60, 62, 69, 74, 79, 83, 89, 97, 99, 100, 106, 128, 143, 174, 203, 206, 214, 234, 239, 242, 262, 270, 275]}}, "density_of_states": {"bin_width_cm-1": 20, "percent_of_modes": [1, 7, 12, 13, 16, 6, 7, 1, 4, 1, 8, 8, 7, 9]}, "mean_frequency_cm-1": 135, "mean_frequency_by_element_cm-1": {"Pd": 146, "Se": 145, "Br": 100}, "debye_temperature_of_the_mean_frequency_K": 259, "widest_gap_cm-1": 31, "branch_groups": [{"branches": 17, "range_cm-1": [0, 143], "kinetic_energy_percent": {"Se": 62, "Br": 27, "Pd": 11}}, {"branches": 1, "range_cm-1": [174, 176], "kinetic_energy_percent": {"Br": 94}}, {"branches": 6, "range_cm-1": [196, 246], "kinetic_energy_percent": {"Se": 88}}, {"branches": 3, "range_cm-1": [259, 279], "kinetic_energy_percent": {"Se": 72, "Pd": 20}}], "zero_point_energy_meV_per_atom": 25.1, "vibrational_free_energy_meV_per_atom": {"50 K": 24, "100 K": 17, "200 K": -9, "298 K": -47, "600 K": -206, "1000 K": -476}, "vibrational_entropy_J_per_K_mol_atoms": {"50 K": 7.7, "100 K": 17.8, "200 K": 32.0, "298 K": 41.3, "600 K": 58.3, "1000 K": 71.0}, "isochoric_heat_capacity_J_per_K_mol_atoms": {"50 K": 11.1, "100 K": 18.0, "200 K": 22.6, "298 K": 23.8, "600 K": 24.7, "1000 K": 24.8}, "isochoric_specific_heat_at_298_K_J_per_g_K": 0.29, "mean_on_site_force_constant_N_per_m": {"Pd": 179, "Se": 130, "Br": 63}, "rms_displacement_along_one_axis_at_298_K_Å": {"Pd": 0.123, "Se": 0.136, "Br": 0.149}, "rms_displacement_along_one_axis_at_0_K_Å": {"Pd": 0.042, "Se": 0.048, "Br": 0.053}, "rms_displacement_by_axis_at_298_K_Å": {"Pd": {"a": 0.14, "b": 0.119, "c": 0.118}, "Se": {"a": 0.158, "b": 0.13, "c": 0.124}, "Br": {"a": 0.16, "b": 0.153, "c": 0.138}}}, "structure": {"cell": {"a": 4.367, "b": 7.592, "c": 8.025, "alpha": 66.25, "beta": 87.29, "gamma": 80.66}, "sites": [["Pd", "1a", 0, 0, 0], ["Se", "2i", 0.065, 0.5177, 0.7607], ["Se", "2i", 0.156, 0.73, 0.2859], ["Se", "2i", 0.1749, 0.2142, 0.4879], ["Br", "2i", 0.4026, 0.831, 0.8674]], "relaxed_in": "r²SCAN+rVV10", "starting_structure": "a calculated one from the Materials Project"}, "ground_state": {"method": "r²SCAN+rVV10", "program": "dft", "energy_above_hull_meV_per_atom": 4, "magnetic_order": "none"}, "notes_on_the_results": {"notes": ["For the interpolation, each force constant, apart from the dipoles' part, which is summed by Ewald's method, is shared among its pair's periodic images, with weights that fall as the seventh power of their distance, and the shares are then adjusted to meet Born and Huang's conditions of rotational invariance and zero stress. That leaves the modes at the superlattice's own wavevectors as they were calculated.", "The optical frequencies at Γ are without the shift of the longitudinal modes, which takes none above the highest.", "The zone's boundary is listed only where a wave doubles the cell. The softest mode there has 67% of its kinetic energy on Se, 17% on Pd and 16% on Br.", "The displacements are rough, since they rest on long waves that slide layers, chains or molecules past one another.", "The dispersion's lines are in the reciprocal axes of the conventional cell, and run from Γ up to the wave that doubles the primitive cell. A point with * is interpolated, which is least sure for the lowest branches, and can make a real mode imaginary, or an imaginary one real. At ζ = 0 the longitudinal modes have their shift for that direction. On a superlattice under 10 Å across, a low mode with * can be off by half or more, as one was in our test of HfVGe.", "The remaining notes are on the crystal's structure and ground state.", "In our tests on compounds of Rh, Ir, Pd, Pt or Au with oxygen or a halogen, so narrow a gap in r²SCAN+rVV10 was typically 45 to 65% narrower than HSE06's, which may itself be too wide."]}, "run_times": {"this_property": ["r²SCAN+rVV10 single point, 136 runs: from 15 s (9 atoms, 288 k-points) to 99 s (18 atoms, 144 k-points) on 16 vCPUs, summing to 1.7 h.", "r²SCAN DFPT permittivity and Born charges with their ground state (9 atoms, 96 k-points, further k-points of its own for the field's response): 61 s on 16 vCPUs (AMD EPYC).", "phonopy, phonon spectrum and thermal properties from given force constants (9 atoms): 3 s on 4 vCPUs (AMD EPYC).", "phonopy, phonon spectrum and thermal properties from given force constants (9 atoms): 29 s on 1 vCPU (Intel Xeon).", "phonopy, phonon density of states from given force constants (9 atoms): 11 s on 1 vCPU (Intel Xeon).", "phonopy, phonon dispersion from given force constants (9 atoms): 1 s on 1 vCPU (Intel Xeon).", "Together these used 27 vCPU-hours."]}}